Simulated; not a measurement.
{"formula": "La3Zn2Si2", "space_group": "Immm", "property": "electric field gradients and quadrupole couplings", "method": {"name": "r²SCAN", "program": "dft", "known_error": "These runs use the DFT code's usual PAW data, as the ground state did."}, "notes": ["The gradients are for atoms at rest. Vzz is the tensor's principal value of largest size. A coupling is the size of eQVzz/h, for the isotope's tabulated quadrupole moment Q (Stone, IAEA, INDC(NDS)-0833, 2021). A site's number counts its element's sites in the structure's order.", "The gradients are those of the magnetic state, whose order, uneven filling of the orbitals or slight distortion can give a site a gradient or an asymmetry that the structure's symmetry forbids. Where it makes a site's atoms differ, the largest is given. An NQR line leaves out the hyperfine field of that order, which would split it."], "caution": "Some of these results are doubtful; see the notes after them.", "structure": {"cell": {"a": 4.186, "b": 4.45, "c": 18.795}, "sites": [["La", "2a", 0, 0, 0], ["La", "4j", 0.5, 0, 0.1869], ["Zn", "4i", 0, 0, 0.4346], ["Si", "4j", 0.5, 0, 0.3618]], "relaxed_in": "r²SCAN", "starting_structure": "a guess, made by putting other elements into another crystal's structure, and relaxing or resizing it with learned potentials"}, "values": {"sites": {"La1": {"Vzz_1e21_V_per_m2": -2.13, "asymmetry": 0.28, "Vzz_axis": "along b", "isotope": "139La", "quadrupole_coupling_size_MHz": 10.6, "highest_NQR_line_MHz": 2.26}, "La2": {"Vzz_1e21_V_per_m2": 5.18, "asymmetry": 0.22, "Vzz_axis": "along c (towards a neighbouring Si)", "isotope": "139La", "quadrupole_coupling_size_MHz": 25.8, "highest_NQR_line_MHz": 5.5}, "Zn": {"Vzz_1e21_V_per_m2": 5.74, "asymmetry": 0.36, "isotope": "67Zn", "quadrupole_coupling_size_MHz": 16.9, "highest_NQR_line_MHz": 4.96}, "Si": {"Vzz_1e21_V_per_m2": -0.99, "asymmetry": 0.27}}}, "ground_state": {"method": "r²SCAN", "program": "dft", "energy_above_hull_meV_per_atom": 0, "magnetic_order": "antiferromagnetic"}, "notes_on_the_results": {"notes": ["At Zn and Si, a coarser mesh of k-points may change the gradient by up to a quarter, or by 0.04 × 10²¹ V/m² where it is small.", "The remaining notes are on the crystal's structure and ground state.", "Learned potentials relaxed some other structures of this formula and put them higher, and DFT didn't calculate them, so one may still be lower.", "Only some starts reach its moments, and DFT often gives such a metal moments that the real one lacks, so this one's may not be real."]}, "run_times": {"this_property": ["r²SCAN single point with electric field gradients (14 atoms, 546 k-points, spin-polarised): 2.1 min on 16 vCPUs (Intel Xeon).", "r²SCAN single point with electric field gradients on a coarser k-mesh as a check (14 atoms, 252 k-points, spin-polarised): 4.4 min on 4 vCPUs (Intel Xeon).", "Together these used 51 vCPU-minutes."]}}